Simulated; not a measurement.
{"step": "Al(C2H5)2Cl* → Al(C2H5)Cl* + C2H5*", "face": "CoAl(110)", "about": "Part of a network of reactions for the thermal atomic layer deposition of CoAl on itself. The slab was cut from the crystal at rev-vdW-DF2's lattice (a = 2.839 Å), and is 6.2 Å thick, with its lowest 50% of atoms held and Al and Co outermost. It's the face that NiAl and RhAl have lowest in rev-vdW-DF2, and its surface energy is 5% above that of CoAl's own lowest, (210), at the middle of the film's range of chemical potentials. In rev-vdW-DF2's tests of this slab with Cl, CO and an adatom, a finer k-mesh than the energies' moved an energy of adsorption by up to 0.02 eV (0.8%), a wider cell (where the site was the same) by 0.006 eV (0.3%), and more held layers by 0.04 eV (1.9%), where the percentages are of those energies' mean size. The clean slab has no moment in rev-vdW-DF2, but r²SCAN+rVV10 has a magnetic state that is 41 meV an atom lower, which isn't used.", "method": "Plane-wave PAW DFT in our DFT code. rev-vdW-DF2 made the structures and vibrations, from starts that learned potentials proposed, and r²SCAN+rVV10, optB88-vdW and RPBE are single points on those structures. optB88-vdW is close kin to rev-vdW-DF2, so their agreement shows little, and RPBE has no dispersion, so it binds large fragments too weakly. A star marks what is adsorbed. Each fragment is alone in its cell on a clean face, where a film that grows is crowded and rough. Energies are electronic, with no zero-point energy unless they say so. The slab is Al32Co32, with its lowest 32 atoms held, in a cell of 0.91 nm² by 25 Å, with a dipole correction. Its k-mesh is 2×2 shifted for structures and 3×3 shifted for energies, which are extrapolated from a Gaussian smearing of 0.2 eV. Each energy had a search for lower electronic states. rev-vdW-DF2's also tested for a magnet, and the other methods have spin only where it found one. Wavenumbers are with the slab held still, so by the reduced mass the stretch of a bond to one of its atoms is too low, by up to about half where that atom is much the lighter. Reactants and products are each at their lowest found, and apart, from runs that aren't among those timed here. Free molecules and solids were relaxed in rev-vdW-DF2 too, in cells and meshes of their own, and each method has one cutoff for them and the slab. Atoms count as bonded within 1.22 times the sum of their covalent radii plus 0.1 Å, and hollows of different stacking aren't told apart.", "search": "The learned potential PET-MAD began 18 scans and 40 guesses with the bonds half made, and refined the lowest, which it also tried at 24 other places. Another learned potential climbed from 32 copies of the lowest tops. DFT tried 3 of the lowest paths, and a lower one may exist. Moves between sites and conformers are taken to be faster than the step. One calculator jumped between all these structures, which is the likely cause of any warning on its trajectory's energy.", "known_errors": ["Against 15 barriers of small molecules on Ru, Rh, Ir and NiAl, derived from measurements (three are those of functionals that match molecular beams, one of them RPBE), the mean absolute error was 0.41 eV (46% of the mean size) in rev-vdW-DF2, 0.50 (55%) in r²SCAN+rVV10, 0.35 (39%) in optB88-vdW and 0.16 (18%) in RPBE. On average rev-vdW-DF2 put the 7 from the gas 0.56 eV (77%) too low, the 5 splittings on the surface 0.29 eV (31%) too low and the 3 recombinations 0.28 eV (22%) too high. In rev-vdW-DF2, 29 differences between them of over 0.2 eV (0.87 on average) were 58% off, and 86% had the right sign. So rev-vdW-DF2 missed our pass mark (0.2 eV and 25%, with differences under 50% off and 85% right in sign). RPBE met it. Trends between faces are barely tested. No measured case had a halogen, a precursor or a large ligand, or was on Mo or a silicide.", "In all 26 whole reactions that were checked against tabulated enthalpies (of metal halides, carbonyls and RuO₄), all four methods put the way from the gaseous precursor to the film too far uphill, by a mean 1.6 to 1.9 eV a molecule (47% to 57% of the mean size). Their spread doesn't show this error, and how it's shared among the steps is unknown.", "A random 162 steps were searched again on PET-MAD alone, about three times as hard and from another seed. In rev-vdW-DF2 its top was over 0.1 eV lower (about 14% of a typical barrier) in 24, and that much higher in 11. Only 10 of the lower ones were converged saddles that lead to the products, and those were at most 0.5 eV lower.", "As a test of the program alone, VASP made r²SCAN+rVV10 single points on the same structures for 1099 steps of smaller fragments without spin. Its barriers differed from our DFT code's by a mean 0.004 eV (0.6% of their mean size), and by at most 0.03."], "outcome": "The top is a saddle that was converged on DFT's forces, with a negative curvature along its mode. DFT relaxations from its two sides gave the structures before and after it. Those could stop at 0.05 eV/Å, so either may be a shelf and no true minimum.", "top_above_the_reactants_eV": {"rev-vdW-DF2": 0.01, "r²SCAN+rVV10": 0.01, "optB88-vdW": 0.06, "RPBE": 0.02, "range": "0.05 eV, of values near zero (0.05 eV without RPBE)"}, "top_above_the_free_molecule_eV": {"rev-vdW-DF2": -1.76, "r²SCAN+rVV10": -1.97, "optB88-vdW": -1.7, "RPBE": -0.37, "range": "1.60 eV, 110% of their mean size (0.27 eV without RPBE)", "signs": "agree"}, "reaction_energy_eV": {"rev-vdW-DF2": -0.52, "r²SCAN+rVV10": -0.72, "optB88-vdW": -0.38, "RPBE": -0.52, "range": "0.34 eV, 64% of their mean size (0.34 eV without RPBE)", "signs": "agree"}, "rates": {"about": "By transition-state theory, at kT/h over the highest in free energy of the top and the two sides, with no tunnelling, diffusion or count of equivalent paths. Where two fragments meet, a constant is per site, and is to be multiplied by both coverages. The adsorbate's atoms vibrate harmonically on a rigid slab, with imaginary modes and those under 50 cm⁻¹ raised to that, which understates the entropy of what is loosely bound.", "°C": [200, 300, 400], "forward": {"rev-vdW-DF2_zero_point_change_to_the_top_eV": 0.02, "rev-vdW-DF2_prefactor_over_the_top_at_300_°C_per_s": "1.7e+12", "log10_rate_constant_per_s": {"rev-vdW-DF2": [11.9, 12.0, 12.0], "r²SCAN+rVV10": [11.8, 11.9, 12.0], "optB88-vdW": [11.3, 11.5, 11.6], "RPBE": [11.7, 11.8, 11.9], "range": [0.6, 0.5, 0.4], "range_without_RPBE": [0.6, 0.5, 0.4]}}, "backward": {"rev-vdW-DF2_zero_point_change_to_the_top_eV": 0.03, "rev-vdW-DF2_prefactor_over_the_top_at_300_°C_per_s": "1.2e+12", "log10_rate_constant_per_s": {"rev-vdW-DF2": [6.1, 7.2, 7.9], "r²SCAN+rVV10": [3.9, 5.3, 6.3], "optB88-vdW": [7.0, 7.9, 8.5], "RPBE": [6.0, 7.0, 7.8], "range": [3.1, 2.6, 2.2], "range_without_RPBE": [3.1, 2.6, 2.2]}}, "from_the_gas": {"about": "Of an ideal gas that is trapped at every collision, and then either leaves or takes this step, on 15 sites a nm².", "collisions_per_site_and_s_at_10_Pa": [7400.0, 6700.0, 6200.0], "log10_chance_per_collision": {"rev-vdW-DF2": [0.0, 0.0, 0.0], "r²SCAN+rVV10": [0.0, 0.0, 0.0], "optB88-vdW": [0.0, 0.0, 0.0], "RPBE": [-2.1, -2.6, -3.0], "range": [2.1, 2.6, 3.0], "range_without_RPBE": [0.0, 0.0, 0.0]}}}, "in_rev-vdW-DF2": {"apart": {"Al(C2H5)2Cl*": "Al to 1 Al and 1 Co; Cl to 1 Co", "Al(C2H5)Cl*": "Al to 2 Al and 1 Co; Cl to 1 Co", "C2H5*": "C to 1 Al and 2 Co"}, "along_the_path": {"before": {"eV_against_the_top_on_the_structures_mesh": -0.02, "parting_Al1–C2_Å": 2.29, "bonded": "Al to 2 Al and 2 Co; C to 1 Co; Cl to 1 Al"}, "top": {"eV_against_the_top_on_the_structures_mesh": 0.0, "parting_Al1–C2_Å": 2.48, "bonded": "Al to 2 Al and 2 Co; C to 1 Co; Cl to 1 Al"}, "after": {"eV_against_the_top_on_the_structures_mesh": -0.32, "parting_Al1–C2_Å": 3.35, "bonded": "Al to 2 Al and 2 Co; C to 2 Co; H to 1 Co; Cl to 1 Al"}}, "at_the_top": {"bonds_to_the_slab_Å": {"Al1–Co(s)": [2.41, 2.52], "Al1–Al(s)": [2.75, 2.93], "C2–Co(s)": [2.13], "Cl16–Al(s)": [2.56]}, "own_bonds_Å": {"Al1–C2": 2.48, "C2–C5": 1.54, "Al1–C9": 1.98, "C9–C12": 1.54, "Al1–Cl16": 2.32}, "bader_charge_e": -0.01, "bader_charges_e": {"Al1": 1.94, "C2": -0.38, "C5": 0.0, "C9": -0.64, "C12": 0.03, "Cl16": -0.83}, "work_function_eV": {"clean": 5.0, "with_it": 4.76}, "d_band_centre_of_the_bonded_atoms_when_clean_eV": -0.72, "largest_move_of_a_slab_atom_Å": 0.27, "wavenumbers_cm-1": "100i 39 65 70 77 101 123 133 142 179 190 214 229 243 280 318 361 538 594 616 883 904 936 946 958 975 1154 1159 1175 1215 1361 1367 1387 1391 1419 1434 1443 1449 2713 2830 2891 2913 2918 2949 2955 2972 2987 3003", "structure_Å": "Al1 0.00 0.00 1.92; C2 1.66 1.84 2.04; H3 1.93 2.92 1.94; H4 0.79 1.94 2.71; C5 2.81 1.17 2.81; H6 2.76 0.08 2.83; H7 2.83 1.53 3.85; H8 3.80 1.43 2.38; C9 0.44 -1.05 3.54; H10 1.34 -1.65 3.35; H11 0.69 -0.35 4.36; C12 -0.72 -1.97 3.95; H13 -1.64 -1.39 4.17; H14 -0.48 -2.55 4.84; H15 -0.98 -2.68 3.15; Cl16 -1.78 1.35 2.55; Al(s) 1.88 -1.06 -0.07; Al(s) -1.47 1.32 0.01; Co(s) -0.60 -1.02 -0.18; Co(s) 1.09 1.31 0.06"}}, "notes": ["No barrier was sought between the gas and its adsorbed state."], "run_times": ["a search for a fragment's poses with the learned potential PET-MAD (80 atoms): 575 s on 16 vCPUs (Intel Xeon).", "a search for a step's saddles with the learned potential PET-MAD (80 atoms): 893 s on 16 vCPUs (AMD EPYC).", "rev-vdW-DF2 search for a saddle and its ends in our DFT code, with the learned potential PET-MAD choosing the steps, 2 runs (80 atoms): 350 to 560 s each on 16 vCPUs (AMD EPYC, Intel Xeon).", "rev-vdW-DF2 relaxation of a slab in our DFT code (64 atoms): 17 s on 16 vCPUs (AMD EPYC).", "rev-vdW-DF2 single point on a slab in our DFT code, with a search for lower electronic states, 3 runs (64 to 80 atoms): 11 to 321 s each on 16 vCPUs (AMD EPYC).", "r²SCAN+rVV10 single point on a slab in our DFT code, with a search for lower electronic states, 2 runs (64 to 80 atoms): 66 to 92 s each on 16 vCPUs (AMD EPYC).", "optB88-vdW single point on a slab in our DFT code, with a search for lower electronic states, 2 runs (64 to 80 atoms): 23 to 94 s each on 16 vCPUs (AMD EPYC, Intel Xeon).", "RPBE single point on a slab in our DFT code, with a search for lower electronic states, 2 runs (64 to 80 atoms): 18 to 27 s each on 16 vCPUs (AMD EPYC).", "searches for saddles and their ends with a learned potential, and not DFT (80 atoms): 28 s on one shared H100.", "rev-vdW-DF2 force constants of an adsorbate by finite differences in our DFT code, 3 runs (80 atoms): 437 to 1,032 s each on 16 vCPUs (AMD EPYC, Intel Xeon)."]}